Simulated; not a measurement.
{"formula": "ZnSe", "space_group": "R3m", "property": "orbital make-up of the electronic states", "method": {"name": "r²SCAN, with Löwdin's projections of the states", "program": "our DFT code", "known_error": "In our tests on 61 crystals, our DFT code and VASP agreed within 0.05 eV on a centre and 1 point on a share nine times in ten, but another choice of orbitals often changes a share by 10 to 60% of itself, and typically moves a centre by 0.1 eV, or by 0.3 for an early metal's d and 0.7 for a metal's p."}, "notes": ["Our DFT code projects the states on free atoms' orbitals, made orthogonal by Löwdin's method, and our own script averages over energy, so counts and shares are approximate.", "A shell's centre is the mean energy of the middle 80% of its filled states, over all its element's atoms, and its marks are the means around their 10% and 90% points. Its count includes its share of the bonds, so a formally empty shell has one too.", "In our tests against measurement (in arXiv:1505.05245 and arXiv:2007.11150), r²SCAN put the d states of Zn and Cd 1.6 to 3.2 eV too high.", "Energies are from the valence-band top, and states are counted down to −17 eV. A shell may have gaps between its marks, so its centre is a mean and needn't be a level. Weight in a distant band can pull a mark far out, and the centre too.", "The shares of the highest filled and the lowest empty state are means over any states that are degenerate with them. Those within 0.3 eV can differ, since a flatter band nearby can outweigh that state.", "These states are calculated without spin–orbit coupling, which would split Se 4p.", "The remaining notes are on the crystal's structure and ground state.", "The gap in r²SCAN is typically 20 to 30% too narrow, by our tests."], "caution": "Some of these results are doubtful; see the notes after them.", "structure": {"cell": {"a": 4.004, "c": 58.965}, "sites": [["Zn", "3a", 0, 0, 0], ["Zn", "3a", 0, 0, 0.1112], ["Zn", "3a", 0, 0, 0.2224], ["Zn", "3a", 0, 0, 0.3889], ["Zn", "3a", 0, 0, 0.6112], ["Zn", "3a", 0, 0, 0.8334], ["Se", "3a", 0, 0, 0.0416], ["Se", "3a", 0, 0, 0.1528], ["Se", "3a", 0, 0, 0.264], ["Se", "3a", 0, 0, 0.4306], ["Se", "3a", 0, 0, 0.6528], ["Se", "3a", 0, 0, 0.8751]], "relaxed_in": "r²SCAN", "starting_structure": "a calculated one from the Alexandria database"}, "values": {"filled_shells": {"Zn 3d": {"electrons_per_atom": 10.0, "centre_eV": -6.41, "lower_mark_eV": -6.6, "upper_mark_eV": -5.9}, "Se 4p": {"electrons_per_atom": 5.2, "centre_eV": -2.49, "lower_mark_eV": -5.5, "upper_mark_eV": -0.8}}, "shares_within_0.3_eV_of_the_valence_band_top_percent": {"Se 4p": 91, "Zn 3d": 7, "the rest": 2}, "shares_within_0.3_eV_of_the_conduction_band_bottom_percent": {"Se 4p": 7, "the rest": 93}, "shares_of_the_highest_filled_state_percent": {"Se 4p": 91, "Zn 3d": 7, "the rest": 2}, "shares_of_the_lowest_empty_state_percent": {"the rest": 100}}, "ground_state": {"method": "r²SCAN", "program": "our DFT code", "energy_above_hull_meV_per_atom": 0, "magnetic_order": "none"}, "notes_on_the_results": {"notes": ["The rest of the states lies in shells that aren't named, such as most elements' outer s, or in no orbital, as between the atoms. At the conduction-band bottom it is so large that the named shells are a poor description. Most metals' empty p shells aren't projected on, so their neighbours' counts and shares take in part of that weight."]}, "run_times": {"this_property": ["Our DFT code, r²SCAN single point with density of states (12 atoms, 7×7×7 k-mesh, 16×16×16 k-mesh for the density of states): 1.9 min on 16 vCPUs (AMD EPYC)."]}}